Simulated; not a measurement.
{"formula": "Ba3Ho2P4S16", "space_group": "Pbcn", "property": "relaxed structure and ground state", "method": {"name": "r²SCAN+D4", "program": "our DFT code", "in_general": "The crystal is relaxed with density functional theory in our DFT code, a plane-wave PAW code, using r²SCAN+D4, with spin. That is r²SCAN, a meta-GGA functional, with the D4 correction for dispersion forces. DFT starts from a learned potential's guess (PET-MAD or PET-OMat) where that lies near the starting structure, and from the starting structure too where the guess goes far. A few collinear magnetic orders are tried wherever a moment survives, and the relaxation keeps the starting symmetry unless such an order lowers it. All this is at 0 K, for perfectly ordered crystals, without zero-point energy, spin–orbit coupling or a Hubbard U. D4 adds an attraction between pairs of atoms, whose strength goes by their elements, their numbers of neighbours and their estimated charges, and a term for triples. For many elements the pairs' strength can change abruptly with the number of neighbours, which put steps of up to 40 meV per atom in the energies of their measured crystals as we scaled the cells. Such steps turned up with Be, Na, Mg, K, Ca, Cr, Mn, Fe, Co, Ni, Rb, Sr, Tc, Ru, Pd, In, Sn, Cs, Ba, Eu, Re, Os, Tl and Pb, though seldom with some of them. Smaller ones, of up to about 7 meV per atom, also turned up with some of the other elements, most often Mo and W.", "caveats": ["Holding 4f in the core leaves false steps in formation energy. Beyond La's own error against measurement, our sesquioxides in plain r²SCAN are bound too weakly by 0.4 eV for each Pr, 0.25 for Nd and 0.1 for Sm, and too strongly by up to 0.1 for Tb to Er and 0.2 for Tm.", "The steps are smaller in alloys. The energy above competing phases mostly cancels these steps. A frozen 4f shell overstates the lanthanides' contraction. In our r²SCAN tests against measured cells, insulators' volumes were typically 2% too large with Pr or Nd and 1 to 2% too small with Dy to Tm, against 0.5% too large with Y, La or Lu.", "Our PAW files hold the 4f electrons of Ho in the core, as those of a trivalent ion, so its 4f moments and levels are left out unless a method treats that shell by name."]}, "notes": ["Ho is calculated as trivalent, with its 4f electrons held in the core, so their moment and levels are left out. Its PAW file is pslibrary's, regenerated by Quantum ESPRESSO 7.5's atomic code with an added f projector that was set by agreement with VASP.", "Holding 4f in the core leaves false steps in formation energy. Beyond La's own error against measurement, our sesquioxides in plain r²SCAN are bound too weakly by 0.4 eV for each Pr, 0.25 for Nd and 0.1 for Sm, and too strongly by up to 0.1 for Tb to Er and 0.2 for Tm. Gd's and Lu's, with 4f in the valence, are 0.15 and 0.2 too weak on that scale. The steps are smaller in alloys. The energy above competing phases mostly cancels these steps. A frozen 4f shell overstates the lanthanides' contraction. In our r²SCAN tests against measured cells, insulators' volumes were typically 2% too large with Pr or Nd and 1 to 2% too small with Dy to Tm, against 0.5% too large with Y, La or Lu.", "The dispersion term of r²SCAN+D4 can change abruptly with an atom's number of neighbours. As we scaled measured crystals' cells, this put steps of up to 10 meV per atom in the energies of some with Ba. We didn't check this crystal or its elements' references for such a step. One could make its cell and energy wrong."], "structure": {"cell": {"a": 19.125, "b": 10.257, "c": 12.601}, "sites": [["Ba", "4c", 0, 0.1182, 0.25], ["Ba", "8d", 0.2274, 0.2121, 0.6112], ["Ho", "8d", 0.0735, 0.3715, 0.8875], ["P", "8d", 0.1026, 0.4952, 0.1399], ["P", "8d", 0.1309, 0.0614, 0.9522], ["S", "8d", 0.0159, 0.3875, 0.0989], ["S", "8d", 0.0316, 0.1196, 0.9153], ["S", "8d", 0.0685, 0.3193, 0.6699], ["S", "8d", 0.1467, 0.0688, 0.1141], ["S", "8d", 0.1498, 0.118, 0.3948], ["S", "8d", 0.1521, 0.4337, 0.2704], ["S", "8d", 0.1679, 0.4953, 0.5137], ["S", "8d", 0.1919, 0.2079, 0.8864]], "relaxed_in": "r²SCAN+D4", "starting_structure": "a measured one from the Crystallography Open Database", "before_relaxation": {"space_group": "Pbcn", "cell": {"a": 19.088, "b": 10.248, "c": 12.565}, "sites": [["Ba", "4c", 0, 0.1194, 0.25], ["Ba", "8d", 0.2275, 0.2105, 0.6114], ["Ho", "8d", 0.0733, 0.372, 0.8869], ["P", "8d", 0.1023, 0.4949, 0.1396], ["P", "8d", 0.131, 0.0621, 0.9515], ["S", "8d", 0.0157, 0.3869, 0.0988], ["S", "8d", 0.0315, 0.1194, 0.9145], ["S", "8d", 0.0691, 0.3194, 0.6691], ["S", "8d", 0.1469, 0.0697, 0.113], ["S", "8d", 0.1502, 0.1173, 0.3942], ["S", "8d", 0.1522, 0.4328, 0.2698], ["S", "8d", 0.1677, 0.494, 0.5137], ["S", "8d", 0.1921, 0.2078, 0.8853]]}}, "values": {"volume_Å3_per_atom": 24.72, "density_g_per_cm3": 3.7, "formation_energy_eV_per_atom": -1.395, "band_gap_eV": 2.72, "least_direct_gap_eV": 2.73, "magnetic_order_without_4f_moments": "none"}, "measured": ["The calculation began from the structure of COD 4000673 (Klawitter et al., Chemistry of Materials, 2005, doi:10.1021/cm051860n)."], "notes_on_the_results": {"notes": ["Relaxed Ba₃Ho₂P₄S₁₆: space group Pbcn, 100 atoms in the primitive cell, 24.72 Å³ per atom, 3.70 g/cm³", "Neighbours: Ba1 has 8 S at 3.26 to 3.40 Å [distorted BaS₈ cube]. Ba2 has 9 S at 3.23 to 3.53 Å. Ho has 8 S at 2.73 to 3.01 Å. P1 and P2 have 4 S at 2.00 to 2.08 Å. S1 and S3 have 1 P at 2.05 to 2.06 Å, 2 Ho at 2.80 to 3.01 Å and 1 Ba at 3.32 to 3.37 Å. S2 and S6 have 1 P at 2.00 to 2.04 Å, 1 Ho at 2.73 to 2.90 Å and 1 Ba at 3.26 to 3.40 Å. S4 has 1 P at 2.06 Å and 3 Ba (1 at 3.27, 1 at 3.29 and 1 at 3.33 Å). S5 has 1 P at 2.01 Å and 2 Ba at 3.25 and 3.40 Å. S7 and S8 have 1 P at 2.02 to 2.08 Å, 1 Ho at 2.77 to 2.82 Å and 2 Ba at 3.23 to 3.53 Å. The shortest Ba–P distance is 3.85 Å.", "Formation energy: −1.395 eV per atom, from bcc Ba (space group Im-3m), hcp Ho (space group P6_3/mmc, with weak ferromagnetic 5d moments in r²SCAN+D4), black P (space group Cmce; measured enthalpies usually start from red P or else from white P, which lies higher) and orthorhombic S₈ (space group Fddd).", "Magnetism: no moments survive from a start with parallel spins. Ho's 4f moment is left out, since its 4f electrons are held in the core.", "Band gap (r²SCAN+D4): 2.72 eV, indirect, from Γ to a point near k = (0.02, 0.27, 0.26). At their nearest, the two edges' k-points lie 0.21 Å⁻¹ apart. The least direct gap is 2.73 eV, at a point near k = (0, 0, 0.17). Here k is in the reciprocal axes of the conventional cell."]}, "run_times": {"this_calculation": ["The learned potential PET-OMat, first guess at the structure, which DFT may not use (100 atoms): 23 s on 4 vCPUs (AMD EPYC).", "Our DFT code, r²SCAN+D4 single point, 2 runs (100 atoms): 64 s (18 k-points) and 1.9 min (4 k-points, spin-polarised) on 16 vCPUs.", "Our DFT code, r²SCAN+D4 relaxation (100 atoms, 4 k-points, 7 steps): 54 s on 16 vCPUs (AMD EPYC).", "Our DFT code, r²SCAN+D4 single point with band energies, 3 runs (100 atoms, 4 k-points): from 59 s (bands at 17 k-points) to 1.9 min (bands at 20 k-points) on 16 vCPUs, summing to 4.5 min.", "Together these used 2.2 vCPU-hours."]}}